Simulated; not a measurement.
{"formula": "C9H8O4", "space_group": "P-1", "property": "Bader charges", "method": {"name": "r²SCAN+rVV10, with Bader's analysis of the density", "program": "our DFT code", "known_error": "In our tests on over 100 crystals, our DFT code's and VASP's mean charges of an element differed by 0.01 e in the median, and by about 0.3 e at most, in perchlorates, where our DFT code's match a calculation with all the electrons."}, "notes": ["Sites are numbered by element in the order of the structure's list, and are given only where an element's atoms differ by 0.05 e or more.", "A Bader charge is not an oxidation state: in a salt it's usually smaller, and in an alloy it also counts how the atoms share the space.", "Our own script averages the atoms' charges, and gives any maximum of the density on a bond between two like atoms of a non-metal or metalloid to those atoms.", "The remaining notes are on the crystal's structure and ground state.", "In a crystal of molecules, the gap in r²SCAN+rVV10 was typically 35 to 45% narrower than by G₀W₀ in our tests."], "structure": {"cell": {"a": 6.366, "b": 7.319, "c": 9.21, "alpha": 89.33, "beta": 86.67, "gamma": 67.57}, "sites": [["C", "2i", 0.0313, 0.4101, 0.2411], ["C", "2i", 0.0479, 0.2974, 0.8811], ["C", "2i", 0.1275, 0.7785, 0.3348], ["C", "2i", 0.1748, 0.6567, 0.1918], ["C", "2i", 0.264, 0.8951, 0.3164], ["C", "2i", 0.2595, 0.4323, 0.2121], ["C", "2i", 0.3706, 0.8526, 0.1824], ["C", "2i", 0.3629, 0.7789, 0.7036], ["C", "2i", 0.4252, 0.3483, 0.3267], ["H", "2i", 0.0308, 0.5623, 0.6456], ["H", "2i", 0.0344, 0.2689, 0.204], ["H", "2i", 0.2749, 0.9996, 0.3943], ["H", "2i", 0.244, 0.8373, 0.6193], ["H", "2i", 0.3359, 0.3653, 0.1064], ["H", "2i", 0.3014, 0.8269, 0.8147], ["H", "2i", 0.3647, 0.3949, 0.4384], ["H", "2i", 0.4868, 0.9101, 0.1274], ["O", "2i", 0.0018, 0.2321, 0.565], ["O", "2i", 0.128, 0.4376, 0.8469], ["O", "2i", 0.1453, 0.1575, 0.9554], ["O", "2i", 0.3279, 0.7179, 0.1049]], "relaxed_in": "r²SCAN+rVV10", "starting_structure": "a measured one from the Crystallography Open Database"}, "values": {"mean_charges_e": {"C": 0.44, "H": 0.1, "O": -1.17}, "charges_of_unlike_sites_e": {"C1": 0.39, "C2": 1.69, "C3": 1.02, "C4": 0.44, "C5": 0.0, "C6": 0.04, "C7": 0.5, "C8": -0.08, "C9": -0.08, "H1": 0.1, "H2": 0.09, "H3": 0.14, "H4": 0.08, "H5": 0.07, "H6": 0.07, "H7": 0.06, "H8": 0.16, "O1": -1.21, "O2": -1.12, "O3": -1.22, "O4": -1.12}, "mean_basin_volumes_Å3": {"C": 9.0, "H": 6.1, "O": 16.2}}, "ground_state": {"method": "r²SCAN+rVV10", "program": "our DFT code", "energy_above_hull_meV_per_atom": 311, "magnetic_order": "none"}, "notes_on_the_results": {"notes": ["The remaining notes are on the crystal's structure and ground state.", "Its volume ends 6% smaller than in the measured structure from which it began. The calculation leaves out thermal and zero-point expansion."]}, "run_times": {"this_property": ["Our DFT code, r²SCAN+rVV10 single point with Bader charges (42 atoms, 120 k-points): 26 s on 16 vCPUs (AMD EPYC)."]}}